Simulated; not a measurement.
{"formula": "Ti4N3", "space_group": "R-3m", "property": "plasma frequency and Fermi velocity", "method": {"name": "r²SCAN", "program": "The DFT code and BoltzTraP2 26.3.1", "known_error": "In our tests on 28 metals, its plasma frequencies missed the measured ones by 13% in the median and were mostly too high, most of all in the magnets Fe and FeSn, at 1.7 and 2.6 times the measured."}, "notes": ["BoltzTraP2 interpolated the bands from 299 irreducible k-points. The sums over the Fermi surface are at 300 K, without spin–orbit coupling. The plasma frequency is Drude's, unscreened. All electrons are taken to have one mean free path λ, which isn't calculated. Correlations that make electrons heavier are left out."], "caution": "The crystal's structure or ground state is in some doubt; see the notes after the results.", "values": {"plasma_frequency_eV": 3.53, "rms_fermi_velocity_1e5_m_per_s": 3.27, "resistivity_times_mean_free_path_1e-16_ohm_m2": 13.7, "lowest_plasma_frequency_eV": 3.29, "highest_plasma_frequency_eV": 3.96, "resistivity_times_mean_free_path_along_best_axis_1e-16_ohm_m2": 11.3, "resistivity_times_mean_free_path_along_worst_axis_1e-16_ohm_m2": 15.2}, "structure": {"cell": {"a": 2.992, "c": 28.904}, "sites": [["Ti", "6c", 0, 0, 0.1251], ["Ti", "6c", 0, 0, 0.2903], ["N", "3a", 0, 0, 0], ["N", "6c", 0, 0, 0.4183]], "relaxed_in": "r²SCAN", "starting_structure": "a calculated one, made by putting other elements into a structure from the Materials Project or the Crystallography Open Database and relaxing it with the learned potential PET-OMat"}, "ground_state": {"method": "r²SCAN", "program": "dft", "energy_above_hull_meV_per_atom": 21, "magnetic_order": "none"}, "notes_on_the_results": {"notes": ["The plasma frequency is 3.29 eV in the ab plane and 3.96 along c, with a root mean square of 3.53. On their own k-mesh, these sums have 0.48 states per eV and atom at the Fermi level.", "The resistivity times λ is 15.2 × 10⁻¹⁶ Ω m² in the ab plane and 11.3 along c, with a harmonic mean of 13.7.", "The remaining notes are on the crystal's structure and ground state.", "Another structure of this formula, one from Alexandria in space group Cmmm, lies 7 meV per atom below the crystal."]}, "run_times": {"this_property": ["r²SCAN single point with band energies, 3 runs (7 atoms, 675 k-points): from 9 s (bands at 111 k-points) to 14 s (bands at 320 k-points) on 4 vCPUs (AMD EPYC), summing to 37 s.", "BoltzTraP2, band interpolation and Boltzmann transport, 2 runs (7 atoms, 4 bands): 4 s (111 irreducible k-points) and 4 s (299 irreducible k-points) on 4 vCPUs (AMD EPYC).", "Together these used 3.0 vCPU-minutes."]}}